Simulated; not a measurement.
{"formula": "Y2MnRu3", "space_group": "R-3m", "property": "plasma frequency and Fermi velocity", "method": {"name": "r²SCAN", "program": "The DFT code and BoltzTraP2 26.3.1", "known_error": "In our tests on 28 metals, its plasma frequencies missed the measured ones by 13% in the median and were mostly too high, most of all in the magnets Fe and FeSn, at 1.7 and 2.6 times the measured."}, "notes": ["BoltzTraP2 interpolated the bands from 1469 irreducible k-points. The sums over the Fermi surface are at 300 K, without spin–orbit coupling. The plasma frequency is Drude's, unscreened. All electrons are taken to have one mean free path λ, which isn't calculated. Correlations that make electrons heavier are left out.", "These are the figures of the magnetic order that is given, and can change much with that order.", "The remaining notes are on the crystal's structure and ground state.", "r²SCAN can give a metal moments that are too large, or that the real one lacks, and can choose the wrong order."], "structure": {"cell": {"a": 5.362, "c": 12.888}, "sites": [["Y", "6c", 0, 0, 0.3765], ["Mn", "3a", 0, 0, 0], ["Ru", "9d", 0.5, 0, 0.5]], "relaxed_in": "r²SCAN", "starting_structure": "a calculated one from the Alexandria database"}, "values": {"plasma_frequency_eV": 3.73, "rms_fermi_velocity_1e5_m_per_s": 3.5, "resistivity_times_mean_free_path_1e-16_ohm_m2": 14.6, "lowest_plasma_frequency_eV": 2.17, "highest_plasma_frequency_eV": 4.3, "resistivity_times_mean_free_path_along_best_axis_1e-16_ohm_m2": 11.3, "resistivity_times_mean_free_path_along_worst_axis_1e-16_ohm_m2": 34.7, "spin_polarisation_of_current_percent": 18}, "ground_state": {"method": "r²SCAN", "program": "dft", "energy_above_hull_meV_per_atom": 0, "magnetic_order": "ferromagnetic"}, "notes_on_the_results": {"notes": ["The plasma frequency is 4.30 eV in the ab plane and 2.17 along c, with a root mean square of 3.73.", "The resistivity times λ is 11.3 × 10⁻¹⁶ Ω m² in the ab plane and 34.7 along c, with a harmonic mean of 14.6.", "The mean plasma frequency is 2.87 eV for the majority spin and 2.39 eV for the minority spin, which add in squares. In these sums the two spins have 0.29 and 0.49 states per eV and atom, with root-mean-square velocities of 4.43 and 2.82 × 10⁵ m/s. With one relaxation time, the current's spin polarisation is 18%, in favour of the majority spin."]}, "run_times": {"this_property": ["r²SCAN single point with band energies, 8 runs (6 atoms, 1,024 k-points, spin-polarised): from 12 s (bands at 85 k-points) to 22 s (bands at 320 k-points) on 16 vCPUs (AMD EPYC), summing to 2.3 min.", "BoltzTraP2, band interpolation and Boltzmann transport, 4 runs (6 atoms): from 11 s (19 bands, 198 irreducible k-points) to 21 s (19 bands, 489 irreducible k-points) on 4 vCPUs (Intel Xeon), summing to 66 s.", "Together these used 41 vCPU-minutes."]}}